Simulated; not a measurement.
{"title": "Selective deposition: Mn(EtCp)₂ [bis(ethylcyclopentadienyl)manganese] on a layer of the inhibitor aniline on bare Ru(0001)", "layer": {"each_molecule_binds_by": "aniline → C₆H₆N* + ½ H₂", "molecules_in_the_full_cell": 3, "molecules_per_nm2": 1.9, "note": "The layer is taken as given here, whether or not it would form and last at a process's temperature."}, "notation": "A star marks what is bound to the surface, and an inhibitor's group is written as its formula in square brackets.", "series": [{"series": "Selective deposition: Mn(EtCp)₂ [bis(ethylcyclopentadienyl)manganese] on a layer of aniline on each surface", "what_changes": "the surface"}, {"series": "Selective deposition: each precursor on a layer of aniline on bare Ru(0001)", "what_changes": "the precursor"}, {"series": "Selective deposition: Mn(EtCp)₂ [bis(ethylcyclopentadienyl)manganese] on a layer of each inhibitor on bare Ru(0001)", "what_changes": "the inhibitor"}], "method": {"slab": "The slab was cut from the bulk crystal, with 4 atomic layers. The lowest 2 are held at the bulk's places. Its pattern was then repeated in a wider cell. Learned potentials proposed the layer's packing. For this record DFT relaxed all but the 50 held atoms of the slab's 139 (Ru₁₀₀C₁₈H₁₈N₃), in a periodic cell of 13.49 by 13.49 Å at 120° (1.57 nm²) that is 27.5 Å high. Those atoms and that height are the full layer's.", "dft": "Plane-wave PAW DFT, with a cutoff of 510 eV (around which the plane waves fade out), a 2×2 mesh of k-points shifted from Γ by 0.5 and 0.5 of a step, Gaussian smearing of 0.2 eV and a dipole correction. Each gas is one molecule in a box, at the same cutoff. Structures were converged on r²SCAN+rVV10's own forces, to 0.05 eV/Å, or at worst 0.1, unless a doubt says otherwise, by our optimiser, in which a learned potential only chooses the next point. Each energy is then a single point with a search for lower electronic states, magnetic ones included. The values in optB88-vdW and rev-vdW-DF2 are such single points on r²SCAN+rVV10's structures, and not those methods' own minima or saddles.", "search": "The structures were proposed by the potential PET-MAD (PET-MAD-S 1.6, learned from r²SCAN without spin), with D3(BJ) added. For binding, the whole precursor was dropped on the layer from up to 32 starts, and the lowest were briefly annealed with the layer. A reaction's own start counts as bound too, unless the potential's way in to it has a hump that would hinder it. A lower start behind such a hump is noted, or listed as a reaction if it binds by over 1.8 eV. Each search's energies count from the lowest, in DFT, of a few forms of the layer alone, among them any lower one that it had itself made. These reactions were searched, unless a note says otherwise: the sort that is fastest on the clean face and up to two others, at the roomiest places that the layer leaves, and the likeliest of a few sorts of attack on the inhibitor. For each, the precursor was lowered into the layer from up to 32 starts, held with its bonds half made, and annealed. The lowest structures were climbed to saddles, or scanned along those bonds. Where the top was low, the precursor was also drawn back out by stages, to look for a higher point on its way in. DFT then converged the best path's top and its products, but didn't follow the path between them. A saddle has a negative curvature in DFT along the reacting bonds, and may have soft unstable motions besides. Where none was reached, the top is a structure that springs held, without the springs' energy, which can lie above or below the true saddle. Where the way in has a top too, the values are for the one whose free energy at 500 K is estimated to be higher, and each rate takes whichever is higher by its own method and temperature. A second learned potential also annealed some of the best structures, and its structure is used where DFT found that clearly lower. A lower pose or path, or another reaction altogether, may exist.", "states": "All of these are r²SCAN+rVV10's, unless a key names another method. An atom's number is its place in the cell, and a bonded neighbour is any atom within about 1.3 times the sum of the covalent radii, which at a saddle can be a mere contact. Energies count from the surface before the step, with any arriving gas far away. Atoms' moments are Hirshfeld's. The dipole is the whole cell's, and is positive where its positive end is on top. The room above a site is the mean distance to the inhibitors' nearest heavy atom from points 1.5, 3 and 4.5 Å above it, each counted up to 6 Å. Positions are those of the precursor and the atoms that hold it, with the vacuum along +z.", "rates": "Rates are by transition-state theory, from each named method's energies on r²SCAN+rVV10's structures, with a value for each temperature. The spread is the range of the methods' logarithms. rev-vdW-DF2 and optB88-vdW are close kin, so their agreement shows little. Gases are ideal, with their translation, rigid rotation, symmetry number and spin. Estimated vibrations come from a rule of ours, which turns a gas's rigid motions into soft vibrations and is fitted to calculated ones, so their prefactors are only typical ones. On 919 calculated states, most of them outside that fit, it misses the free energy's thermal part by 12% on average (about 13-fold in a rate at 280 °C), and by far more with bulky ligands, so it's shifted to match a like calculated state where there is one. For a bulky precursor that is bonded or reacting on an insulator's layer, that shift instead comes from fits of ours to how tightly its structure is held, made on about 4,000 calculated states. With each face left out in turn, they miss those states' thermal part by 5% on average (about threefold in a rate at 250 °C). They're less sure in the most crowded states, and at a top that is no saddle. On a conductor's layer the same fits are used, and are less sure, since they were made on insulators. They're corrected there by half of their mean miss on the clean face, for that precursor or else for others. Every site is taken to cover 0.2 nm², to match the calculated one, to ignore its neighbours and to trap each molecule that strikes it while it's empty. Desorption follows from that by detailed balance. “At once” marks a constant over kT/h, about 10¹³ s⁻¹, where this theory fails and no spread is given. A reaction's rate is how fast an unreacted site is converted for good, if that were its only reaction. A product can fall back until its by-product leaves, or until a further step uses it up, which is assumed to take a second. Only the time that a site spends unreacted is counted, so a rate can exceed that step's. An H atom that splits off an arriving molecule on a metal is assumed not to return. The rate includes the wait for a molecule, so it can't exceed the collisions, and methods that all reach that limit may still differ on the barrier. Tunnelling, other conformers and a weakly bound molecule's free gliding are left out, so the spread isn't the whole error. These are single steps on an ideal face, and not rates of growth."}, "known_errors": ["This method's transition states missed our check against measurements: r²SCAN+rVV10 put 18 of 19, mostly of small molecules on silicon and metals, lower against the gas than experiments do, and was off by 0.38 eV on average (76% of their mean size, or 3.7 decades in a rate at 250 °C), and rev-vdW-DF2 by 0.30 eV (59%). A second check judged r²SCAN+rVV10's mean errors by pass marks that we fixed beforehand. Its measurements are mostly of small molecules, and its desorptions mostly of weakly bound ones, near 200 K. The 55 free-energy barriers to desorption from metals were 22% off, mostly too high, which passes, but is no better than guessing one value for all (rev-vdW-DF2 was 30% off, mostly too low, and misses). Without Au and Ag r²SCAN+rVV10's error is 32%, which would miss. The 31 on bare oxides and graphite were 18% off, which passes (rev-vdW-DF2 was 29% off, and misses). The 20 prefactors of desorption were 1.5 decades off, mostly too high, which only just passes, but is no better than guessing one value for all. The 16 free-energy barriers to a first reaction on metals were 26% off, mostly too low, which misses (rev-vdW-DF2 was 26% off, mostly too low, and misses). The 14 free-energy barriers to a layer's decomposition on metals were 51% off, mostly too high, which misses, and is no better than guessing one value for all (rev-vdW-DF2 was 50% off, and misses). The worst was four times too high, in a perfect layer that left its fragments no free site, and 3 more layers gave no value. The 10 chances that a precursor reacts at a collision were 4.2 decades off, too high in 8, which misses, and is no better than guessing one value for all (rev-vdW-DF2 was 4.0 decades off, too high in 8, and misses). About half of those references are our estimates from the dose that saturates a face, whereas the calculation is for its best site. The 12 chances that H₂ or CH₄ reacts at a collision with a metal were 1.6 decades off, too high in 12, which passes (rev-vdW-DF2 was 1.0 decades off, too high in 10, and passes). The 43 full layers' densities were 27% off, which misses. On metals the outcome was right for 42 of 43 molecules that react on heating, and 18 of 27 that leave whole, which misses. Another 5 of its slowest cases hadn't ended. No rate was checked for a precursor of Mo, Ru or Hf, on a native oxide, or for any precursor on a layer.", "The layer is one packing in a small periodic cell, on an ideal slab, and a missing molecule repeats in every cell. A real layer has a range of gaps, and boundaries and dirt, and can spread aside to make room. A co-reactant can also change it, as by hydrolysing a silane's remaining ligands. So these numbers don't say whether a real film grows. No barrier in a layer has been checked against a measurement.", "Forty cases on layers were searched again, from another seed and with twice the effort. In r²SCAN+rVV10, 76 bound states moved by 0.06 eV on average (5% of the binding), and three were lower by 0.2 to 0.9 eV. 126 reactions' tops moved by 0.15 eV (13% of their mean distance from the gas's level): 12 were lower by 0.2 to 1.3 eV, and 14 higher by 0.2 to 1.0. So the fastest rate at 250 °C moved over a hundredfold on 17 of 75 faces. Both searches share their potentials and their rules for sites, and can miss the same path.", "Outside the rates, energies are electronic ones, extrapolated to no smearing, with no zero-point, thermal or entropy terms and no spin–orbit coupling. They hold for this slab and coverage, and the slab's size wasn't varied for this case.", "These are calculated steps on ideal slabs, and no forecast of whether or where a film grows, even where the methods agree. A rule that we built on such steps called 22 of 50 published cases of selective deposition rightly (44%), where always saying “no selectivity” gets 25."], "on_the_layer_with_one_molecule_missing": {"the_layer_alone": {"room_above_the_roomiest_site_Å": 4.9, "work_function_eV": 4.07, "dipole_e_Å": 0.94}, "not_searched": ["No further reaction was searched, since in the learned potential the precursor reacts freely with the face itself."]}, "run_times": ["annealing of the layer with the learned potential PET-MAD and D3(BJ), 2 runs (126 to 139 atoms): 431 to 497 s each on 16 vCPUs (AMD EPYC).", "search for the precursor's poses on the layer with the learned potential PET-MAD and D3(BJ), 2 runs (159 to 172 atoms): 852 to 1,085 s each on 16 vCPUs (AMD EPYC).", "search for the precursor's reaction in the layer with the learned potential PET-MAD and D3(BJ), 2 runs (159 to 172 atoms): 1,703 to 1,772 s each on 16 vCPUs (AMD EPYC, Intel Xeon).", "r²SCAN+rVV10 relaxation of a molecule in the DFT code, with the learned potential PET-MAD choosing the steps (33 atoms): 529 s on 16 vCPUs (AMD EPYC).", "r²SCAN+rVV10 single point of a molecule in the DFT code, with a search for lower electronic states (33 atoms): 244 s on 16 vCPUs (Intel Xeon).", "r²SCAN+rVV10 relaxation, with the learned potential PET-MAD choosing the steps, 8 runs (159 to 172 atoms): 682 to 2,548 s each on 32 vCPUs (AMD EPYC, Intel Xeon).", "anneals by molecular dynamics, and relaxations with a learned potential, and not DFT, 6 runs (159 to 172 atoms): 143 to 188 s each on one shared H100.", "r²SCAN+rVV10 single point, with a search for lower electronic states, 6 runs (159 to 172 atoms): 412 to 1,044 s each on 32 vCPUs (AMD EPYC).", "r²SCAN+rVV10 relaxation, with the learned potential PET-MAD choosing the steps, 6 runs (126 to 139 atoms): 83 to 236 s each on 16 vCPUs (AMD EPYC).", "r²SCAN+rVV10 single point, with a search for lower electronic states, 2 runs (126 to 139 atoms): 2,013 to 2,257 s each on 16 vCPUs (AMD EPYC).", "r²SCAN+rVV10 search for a saddle in the DFT code, with the learned potential PET-MAD choosing the steps, 4 runs (159 to 172 atoms): 838 to 1,281 s each on 32 vCPUs (AMD EPYC).", "rev-vdW-DF2 single point, with a search for lower electronic states, 2 runs (126 to 139 atoms): 751 to 1,037 s each on 16 vCPUs (AMD EPYC).", "optB88-vdW single point, with a search for lower electronic states, 2 runs (126 to 139 atoms): 690 to 859 s each on 16 vCPUs (AMD EPYC, Intel Xeon).", "rev-vdW-DF2 single point of a molecule in the DFT code, with a search for lower electronic states (33 atoms): 147 s on 16 vCPUs (Intel Xeon).", "optB88-vdW single point of a molecule in the DFT code, with a search for lower electronic states (33 atoms): 44 s on 16 vCPUs (AMD EPYC).", "rev-vdW-DF2 single point, with a search for lower electronic states, 6 runs (159 to 172 atoms): 238 to 555 s each on 32 vCPUs (AMD EPYC, Intel Xeon).", "optB88-vdW single point, with a search for lower electronic states, 6 runs (159 to 172 atoms): 247 to 427 s each on 32 vCPUs (AMD EPYC, Intel Xeon)."]}